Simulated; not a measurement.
{"formula": "BiOI", "space_group": "P4/nmm", "property": "the gap and the moments in a hybrid functional", "method": {"name": "a hybrid functional, starting from the crystal as relaxed in r²SCAN+rVV10", "program": "dft", "settings": {"hybrid": "r2SCAN0"}, "run_in": "r²SCAN0", "as_run": ["The DFT code calculated the crystal as relaxed in r²SCAN+rVV10, with no atom moved, in r²SCAN0, which has 25% exact exchange at every range, with the rest of exchange and correlation from r²SCAN."], "in_general": "Bands and any moments are made self-consistent in the hybrid from the ground state's magnetic order, with atoms held and without spin–orbit coupling. The less a crystal screens, the more exact exchange it needs. In our tests against 125 nonmagnetic solids' measured gaps, HSE06 was mostly nearer where PBE0 gave under 5 eV, which averaged 0.5 too wide. PBE0 was nearer above. Beyond 6.5 eV both fell short. The DFT code gives the levels and the moments, and our own scripts find the band edges among them.", "caveats": ["Spin–orbit coupling, which is left out, may narrow this gap. In our tests on 266 insulators with bismuth, pooled over methods from PBE and r²SCAN to hybrids and G₀W₀, it took 0.45 eV off the gap in the median, and up to 1.7."]}, "notes": ["The DFT code calculated the crystal as relaxed in r²SCAN+rVV10, with no atom moved, in r²SCAN0, which has 25% exact exchange at every range, with the rest of exchange and correlation from r²SCAN."], "values": {"band_gap_by_r²SCAN0_in_eV": 3.22}, "structure": {"origin_choice": 2, "cell": {"a": 3.99, "c": 9.239}, "sites": [["Bi", "2c", 0.25, 0.25, 0.1319], ["O", "2a", 0.75, 0.25, 0], ["I", "2c", 0.25, 0.25, 0.6689]], "relaxed_in": "r²SCAN+rVV10", "starting_structure": "a measured one from the Crystallography Open Database"}, "notes_on_the_results": {"notes": ["Band gap (r²SCAN0): 3.22 eV, indirect, from a point near k = (0.42, 0, 0.5) to Z. The least direct gap is 3.53 eV, at Z. Spin–orbit coupling, which is left out, may narrow this gap. In our tests on 266 insulators with bismuth, pooled over methods from PBE and r²SCAN to hybrids and G₀W₀, it took 0.45 eV off the gap in the median, and up to 1.7. r²SCAN+rVV10's own gap is 1.90 eV, and its least direct gap is 2.18 eV. Here k is in the reciprocal axes of the conventional cell."]}, "run_times": {"this_calculation": ["r²SCAN0 single point with band energies (6 atoms, 64 k-points, bands at 2 k-points): 17 s on 16 vCPUs (AMD EPYC)."]}}